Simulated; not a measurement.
{"formula": "As2S3", "space_group": "P2_1/c", "property": "the elastic constants, and the bulk, shear and Young's moduli, in a hybrid", "method": {"name": "small strains in a hybrid, starting from the crystal as relaxed in B3LYP", "program": "dft", "run_in": "B3LYP", "in_general": "The crystal is strained slightly along each independent direction, in the hybrid that relaxed it and its own magnetic order. Each cell's atoms are relaxed on a coarse k-mesh, and r²SCAN's change of stress on a fine one corrects for that, except in a magnetic or correlated insulator, or where a strain nearly closes r²SCAN's gap. The moduli are Hill's means at 0 K. The DFT code relaxes the crystal and each strained cell's atoms, and gives the stresses. Our own scripts combine them and fit the constants."}, "caution": "Some of these results are doubtful; see the notes after them.", "values": {"bulk_modulus_in_GPa": null, "shear_modulus_in_GPa": null, "Young's_modulus_in_GPa": null}, "structure": {"cell": {"a": 4.977, "b": 12.858, "c": 12.322, "beta": 113.81}, "sites": [["As", "4e", -0.1633, 0.3101, 0.1012], ["As", "4e", 0.1391, 0.1898, -0.0965], ["S", "4e", 0.2608, 0.7397, 0.2476], ["S", "4e", -0.0571, 0.1543, 0.0381], ["S", "4e", 0.6285, 0.6543, 1.0333]], "relaxed_in": "B3LYP", "starting_structure": "a measured one from the Crystallography Open Database"}, "notes_on_the_results": {"notes": ["There are no elastic constants in B3LYP. The strained cells are first relaxed in r²SCAN, from the hybrid's structure. There a strain of about 1% moves atoms by up to 0.42 Å, too far for the stresses to be taken as linear in it. So in that functional, and at that lattice, the crystal is very soft along that motion, or unstable."], "on_the_method": {"caveats": ["Its layers, chains or molecules are all but unbound in this functional, so its volume probably depends on where the relaxation stopped."]}}, "run_times": {"this_calculation": ["r²SCAN relaxation in a fixed cell for the elastic constants, 8 runs (20 atoms, 36 k-points): from 49 s (8 steps) to 5.6 min (28 steps) on 16 vCPUs (AMD EPYC), summing to 20 min.", "r²SCAN relaxation in a fixed cell for the elastic constants, unconverged (20 atoms, 36 k-points, 30 steps): 8.0 min on 16 vCPUs (Intel Xeon).", "r²SCAN single point for the elastic constants (20 atoms, 36 k-points): 9 s on 16 vCPUs (AMD EPYC).", "Together these used 7.5 vCPU-hours."]}}